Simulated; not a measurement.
{"formula": "C10H28ClN5O11S", "space_group": "C2", "property": "Bader charges", "method": {"name": "r²SCAN+rVV10, with Bader's analysis of the density", "program": "our DFT code", "known_error": "In our tests on over 100 crystals, our DFT code's and VASP's mean charges of an element differed by 0.01 e in the median, and by about 0.3 e at most, in perchlorates, where our DFT code's match a calculation with all the electrons."}, "notes": ["Sites are numbered by element in the order of the structure's list, and are given only where an element's atoms differ by 0.05 e or more.", "A Bader charge is not an oxidation state: in a salt it's usually smaller, and in an alloy it also counts how the atoms share the space.", "Our own script averages the atoms' charges, and gives any maximum of the density on a bond between two like atoms of a non-metal or metalloid to those atoms.", "The remaining notes are on the crystal's structure and ground state.", "In a crystal of molecules, the gap in r²SCAN+rVV10 was typically 35 to 45% narrower than by G₀W₀ in our tests."], "values": {"mean_charges_e": {"C": 0.47, "H": 0.29, "O": -1.13, "N": -0.74, "S": 4.06, "Cl": -0.77}, "charges_of_unlike_sites_e": {"C1": 1.7, "C2": 0.32, "C3": 0.02, "C4": 0.32, "C5": 0.01, "H1": 0.67, "H2": 0.03, "H3": 0.06, "H4": 0.5, "H5": 0.49, "H6": 0.53, "H7": 0.48, "H8": 0.11, "H9": 0.49, "H10": 0.01, "H11": 0.04, "H12": 0.07, "H13": 0.06, "H14": 0.51, "O1": -0.61, "O2": -1.25, "O3": -1.42, "O4": -0.58, "O5": -1.42, "O6": -1.26, "N1": 0.89, "N2": -1.16, "N3": -1.14}, "mean_basin_volumes_Å3": {"C": 7.1, "H": 4.4, "O": 16.3, "N": 11.1, "S": 3.6, "Cl": 35.9}}, "structure": {"cell": {"a": 13.245, "b": 9.379, "c": 8.951, "beta": 122.35}, "sites": [["C", "4c", 0.1471, 0, 0.8166], ["C", "4c", 0.1866, 0.2898, 0.4729], ["C", "4c", 0.1817, 0.2458, 0.7437], ["C", "4c", 0.2036, 0.144, 0.8913], ["C", "4c", 0.2146, 0.1836, 0.6179], ["H", "4c", 0.0003, 0.9052, 0.6582], ["H", "4c", 0.0871, 0.2742, 0.6698], ["H", "4c", 0.0978, 0.3361, 0.4159], ["H", "4c", 0.1163, 0.7045, 0.982], ["H", "4c", 0.1358, 0.5302, 0.0074], ["H", "4c", 0.1459, 0.6113, 0.85], ["H", "4c", 0.1314, 0.1359, 0.2735], ["H", "4c", 0.1639, 0.1894, 0.9604], ["H", "4c", 0.1599, 0.2905, 0.2217], ["H", "4c", 0.1623, 0.0866, 0.5571], ["H", "4c", 0.1905, 0.6552, 0.312], ["H", "4c", 0.2315, 0.3439, 0.8037], ["H", "4c", 0.2516, 0.3764, 0.5229], ["H", "4c", 0.2266, 0.6836, 0.636], ["O", "2a", 0, 0.7941, 0], ["O", "4c", 0.0304, 0.0064, 0.7099], ["O", "4c", 0.0475, 0.7626, 0.4144], ["O", "4c", 0.0967, 0.9939, 0.0868], ["O", "4c", 0.1, 0.582, 0.6325], ["O", "4c", 0.2059, 0.8914, 0.8478], ["N", "2a", 0, 0.9289, 0], ["N", "4c", 0.1667, 0.6217, 0.9794], ["N", "4c", 0.1895, 0.2204, 0.3261], ["S", "2b", 0, 0.6719, 0.5], ["Cl", "2a", 0, 0.3936, 0]], "relaxed_in": "r²SCAN+rVV10", "starting_structure": "a measured one from the Crystallography Open Database"}, "ground_state": {"method": "r²SCAN+rVV10", "program": "our DFT code", "energy_above_hull_meV_per_atom": 177, "magnetic_order": "none"}, "notes_on_the_results": {"notes": ["The remaining notes are on the crystal's structure and ground state.", "Its volume ends 6% smaller than in the measured structure from which it began. The calculation leaves out thermal and zero-point expansion."]}, "run_times": {"this_property": ["Our DFT code, r²SCAN+rVV10 single point with Bader charges (56 atoms, 80 k-points): 47 s on 16 vCPUs (AMD EPYC)."]}}